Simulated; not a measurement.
{"formula": "CaGeO3", "space_group": "Pnma", "property": "the elastic constants, and the bulk, shear and Young's moduli, in a hybrid", "method": {"name": "small strains in a hybrid, starting from the crystal as relaxed in r²SCAN0", "program": "dft", "run_in": "r²SCAN0", "as_run": ["The DFT code strained the relaxed crystal in r²SCAN0. Its stresses are corrected for a coarse k-mesh by runs of r²SCAN."], "in_general": "The crystal is strained slightly along each independent direction, in the hybrid that relaxed it and its own magnetic order. Each cell's atoms are relaxed on a coarse k-mesh, and r²SCAN's change of stress on a fine one corrects for that, except in a magnetic or correlated insulator, or where a strain nearly closes r²SCAN's gap. The moduli are Hill's means at 0 K. The DFT code relaxes the crystal and each strained cell's atoms, and gives the stresses. Our own scripts combine them and fit the constants."}, "notes": ["The DFT code strained the relaxed crystal in r²SCAN0. Its stresses are corrected for a coarse k-mesh by runs of r²SCAN."], "structure": {"cell": {"a": 5.238, "b": 7.392, "c": 5.224}, "sites": [["Ca", "4c", 0.0309, 0.25, 0.4941], ["Ge", "4a", 0, 0, 0], ["O", "4c", 0.49, 0.25, 0.563], ["O", "8d", 0.2171, 0.5327, 0.7164]], "relaxed_in": "r²SCAN0", "starting_structure": "a calculated one from the Materials Project"}, "values": {"bulk_modulus_in_GPa": 222, "shear_modulus_in_GPa": 127, "Young's_modulus_in_GPa": 321}, "notes_on_the_results": {"notes": ["Elastic constants in GPa (atoms relaxed under strains of about 1%, x along a and y in the plane of a and b): C₁₁ = 383, C₁₂ = 144, C₁₃ = 122, C₂₂ = 364, C₂₃ = 165, C₃₃ = 388, C₄₄ = 149, C₅₅ = 102, C₆₆ = 163.", "A polycrystal, by Hill's mean: bulk modulus 222 GPa, shear modulus 127 GPa, Young's modulus 321 GPa, Poisson's ratio 0.26.", "Held at r²SCAN0's lattice and not its own, and with its atoms relaxed, r²SCAN gives a bulk modulus of 222 GPa and a shear modulus of 123 GPa."]}, "run_times": {"this_calculation": ["r²SCAN relaxation in a fixed cell for the elastic constants, 7 runs (20 atoms, 96 k-points): from 8 s to 26 s (both of those: 4 steps) on 16 vCPUs, summing to 1.8 min.", "r²SCAN0 relaxation in a fixed cell for the elastic constants, 6 runs (20 atoms, 3×3×3 k-mesh): from 24 s to 42 s (both of those: 3 steps) on 16 vCPUs, summing to 3.3 min.", "r²SCAN single point for the elastic constants, 12 runs (20 atoms): from 5 s (3×3×3 k-mesh) to 10 s (96 k-points) on 4 vCPUs (AMD EPYC), summing to 87 s.", "Together these used 86 vCPU-minutes."]}}